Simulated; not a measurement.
{"formula": "La2CuFeO6", "space_group": "R-3", "property": "electronic permittivity and Born charges", "method": {"name": "HSE06 perturbation theory, with the ions held, on the structure from r²SCAN+U (U = 2.5 eV on Fe), in its magnetic order", "program": "dft", "known_error": "In our tests of HSE06 on 15 magnetic insulators, beside four in which it gave no value or didn't finish, the electronic permittivity was typically 6% from the measured one, and no crystal's mean error was much over 10%, except in two compounds of Eu, whose values were 20 and 51% too high."}, "notes": ["The indices and the reflectance, at normal incidence, hold well below the gap and above the vibrations, and the polarisability is by Clausius and Mossotti's relation. A single permittivity is a mean over directions, and the single index and the reflectance follow from the mean electronic permittivity. The principal indices are listed lowest first, and the birefringence is their spread.", "Tensors have x along a and y in the plane of a and b, and a Born tensor is that of the atom at its site's listed position, with a row for each direction of the field.", "The structure's stability wasn't tested in HSE06.", "The remaining notes are on the crystal's structure and ground state.", "r²SCAN+U can choose the wrong magnetic order, or give one to a crystal that really has none."], "caution": "Some of these results are doubtful; see the notes after them.", "values": {"electronic_permittivity": 8.19, "refractive_index": 2.86, "principal_refractive_indices": [2.809, 2.888, 2.888], "birefringence": 0.079, "reflectance_below_the_gap": 0.232, "electronic_polarisability_Å3_per_formula_unit": 19.9, "electronic_permittivity_tensor": [[8.34, 0, 0], [0, 8.34, 0], [0, 0, 7.89]], "born_charges_e": [{"site": "La", "mean": 4.25, "tensor": [[4.4, -0.27, 0], [0.27, 4.4, 0], [0, 0, 3.94]]}, {"site": "Cu", "mean": 2.89, "tensor": [[2.98, -0.45, 0], [0.45, 2.98, 0], [0, 0, 2.7]]}, {"site": "Fe", "mean": 4.96, "tensor": [[5.08, 0.13, 0], [-0.13, 5.08, 0], [0, 0, 4.73]]}, {"site": "O", "mean": -2.72, "tensor": [[-3.12, -0.12, 0.61], [-0.4, -2.5, 0.43], [0.76, 0.21, -2.55]]}]}, "structure": {"cell": {"a": 5.543, "c": 13.299}, "sites": [["La", "6c", 0, 0, 0.2495], ["Cu", "3a", 0, 0, 0], ["Fe", "3b", 0, 0, 0.5], ["O", "18f", 0.0015, 0.4397, 0.2499]], "relaxed_in": "r²SCAN+U (U = 2.5 eV on Fe)", "starting_structure": "a calculated one, made by putting other elements into a structure from the Materials Project or the Crystallography Open Database and relaxing it with the learned potential PET-OMat"}, "ground_state": {"method": "r²SCAN+U", "program": "dft", "energy_above_hull_meV_per_atom": 0, "magnetic_order": "ferrimagnetic"}, "notes_on_the_results": {"notes": ["Where the gap without exact exchange is narrow or closed, as it is here, HSE06's electronic permittivity can be far off.", "The remaining notes are on the crystal's structure and ground state.", "The crystal has moments on Cu, which has no U, and in our tests on such compounds the gap in r²SCAN+U was typically a third of HSE06's."]}, "run_times": {"this_property": ["HSE06 single point (10 atoms, 4×4×4 k-mesh, spin-polarised): 25 s on 16 vCPUs (AMD EPYC).", "HSE06 DFPT permittivity and Born charges with their ground state (10 atoms, 4×4×4 k-mesh, further k-points of its own for the field's response, spin-polarised): 9.3 min on 16 vCPUs (AMD EPYC).", "Together these used 2.6 vCPU-hours."]}}